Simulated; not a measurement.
{"material": "amorphous SiO₂/largely crystalline HfO₂ with an oxide layer of 75% Eu and 25% Ga", "family": "dipole layers between amorphous silica and largely crystalline hafnia", "design": {"dopant": "Ga", "codopant": "Eu", "share": 75}, "added_cations_1e14_per_cm2": {"Eu": 5.44, "Ga": 1.81}, "method": "Learned potentials made this structure. NEP89 quenched the two films, and PET-MAD relaxed them, and then, with every mass set to 25 u, melted the middle of the stack at 5000 K, held it at 3200 K for 4.5 ps, cooled it to 1400 K in 9 ps and then to 100 K, and relaxed it. r²SCAN in VASP at 420 eV (PAW, Γ point, dipole correction) then relaxed it for up to 12 steps, towards 0.12 eV/Å. Atoms tagged 0 stayed where the potentials put them, and those tagged 2 moved as one body. A threshold shift is the vacuum step of a blank, which is the same stack with a layer of HfO₂, less this stack's. The learned potential is poor for open 4f shells, so it melted Y in place of Eu, and only the DFT relaxation tells the two apart. There Eu is trivalent, with its 4f electrons held in the core, so their levels are left out of the gap. Our DFT code has no PAW file of Eu, Gd or Yb with 4f in the core, so VASP calculated these cells. The undoped ones are our DFT code's.", "check_against_measurements": "This method missed its check: for six elements, differences between mean shifts were 0.32 V off, where 0.25 was allowed and predicting no change gives 0.44. That supports a large change's direction, and not its size. The other quantities are unchecked. No measured shift was compared for Eu. No measured shift was compared for Ga.", "limits": "There is no silicon channel, gate metal or fixed charge, and the layer was put at the interface by hand. The potentials have no explicit long-range electrostatics. PET-MAD's energies favour large dipoles more than r²SCAN's do, so it probably exaggerates differences between layers. The slab's free faces can set its gap. The melt's height is fixed by an assumed volume for each oxide, which the added thickness mostly repeats.", "note": "This is one small glass. Its step scatters from glass to glass by 0.6 to 1.2 V, depending on the layer, so only the mean of many is a prediction. A state's shares are of its weight inside VASP's PAW spheres, and another division would give other shares.", "zero_of_the_shifts": "The blank only adds HfO₂ to HfO₂, which should shift nothing, yet its vacuum step lies 0.26 ± 0.05 V from that of the stack with no layer, for an unknown cause. So the zero of these shifts is unsure by about that much, and those from the blank were mostly more negative than the measured ones.", "threshold_shift_of_all_cells_V": {"mean": -0.338, "standard_error": 0.074, "cells": 128, "mean_from_the_stack_with_no_layer": -0.073}, "r2SCAN": {"vacuum_step_hafnia_less_silica_eV": -0.905, "slab_gap_eV": 4.197, "highest_filled_state_shares": {"O": 0.92, "Si": 0.0, "Hf": 0.04, "Eu": 0.02, "Ga": 0.02}, "lowest_empty_state_shares": {"O": 0.31, "Si": 0.08, "Hf": 0.14, "Eu": 0.43, "Ga": 0.04}, "threshold_shift_V": -0.717, "largest_force_left_eV_per_angstrom": 0.39, "dopants": {"Eu": {"effective_coordination_number": 5.19, "oxygen_bond_angstrom": 2.32, "share_of_its_oxygens_on_Si": 0.46, "share_of_its_oxygens_on_Hf": 0.58}, "Ga": {"effective_coordination_number": 4.43, "oxygen_bond_angstrom": 1.882, "share_of_its_oxygens_on_Si": 0.12, "share_of_its_oxygens_on_Hf": 1.0}}, "Si_O_Si_bridges": 43, "oxygens_on_one_Si": 10, "O_O_bonds": 0}, "structure_from_the_learned_potentials": {"cell_angstrom": [10.5, 10.5, 29.0], "elements": "O Si O Si O O O Si Si Si Si O O O O O O O Si O O O O O O O O Si Si O O O Si Si Si Si O O O O O Si O Si Si O O Si O O O Si Si Si O O Si O O O O O O O O O O Si Si O O Si O O O O Hf O Hf O Hf O O O O O O O Hf O O O O Hf O Hf Hf Hf Hf Hf O O O O O O O O Hf Hf O O O O O O O O Hf Hf O O Hf O Hf O O Hf O Hf O Hf O O Hf O Hf O Hf Hf O Hf O O O O Eu O O O O Ga Eu Ga O O O O Eu O Eu Eu O Eu", "tags": "11100011011101111000110011011101001011001111000111100000000100000100000112211211111112122112122122112222121111211122211212222222211211212212112211111111111111111111", "positions_angstrom": [[8.679, 3.423, 11.564], [1.996, 0.968, 12.188], [6.808, 1.728, 12.302], [8.991, 2.382, 6.375], [5.299, 9.043, 7.275], [9.316, 6.219, 5.289], [7.646, 10.157, 13.608], [0.721, 1.334, 14.838], [4.609, 7.704, 7.857], [1.986, 4.985, 11.417], [7.003, 3.006, 11.366], [1.915, 9.672, 9.852], [9.418, 9.768, 7.637], [1.41, 10.473, 15.433], [7.028, 5.564, 9.795], [2.747, 6.443, 11.166], [4.322, 5.257, 9.531], [3.86, 3.095, 8.163], [1.38, 1.75, 6.734], [6.755, 5.609, 5.282], [2.68, 4.334, 12.702], [4.46, 7.81, 9.466], [10.026, 8.776, 5.288], [5.055, 3.831, 6.023], [6.692, 2.648, 9.835], [8.627, 0.927, 10.094], [8.08, 2.36, 7.729], [4.21, 6.578, 10.482], [9.383, 4.942, 11.359], [8.224, 5.939, 12.052], [10.437, 7.407, 7.487], [9.635, 0.904, 14.544], [5.292, 5.45, 5.955], [2.692, 6.386, 6.306], [2.507, 0.631, 9.379], [8.342, 5.941, 8.915], [5.45, 6.71, 11.572], [9.565, 5.361, 9.801], [0.071, 2.704, 6.648], [8.96, 0.892, 5.671], [2.035, 4.266, 9.927], [0.826, 9.146, 10.949], [0.382, 5.049, 11.933], [8.567, 10.117, 14.958], [9.948, 10.167, 6.139], [8.339, 5.241, 7.474], [8.464, 3.611, 5.456], [7.577, 1.506, 9.025], [5.223, 4.807, 18.016], [7.71, 0.069, 16.281], [3.244, 0.254, 12.854], [4.161, 2.634, 6.641], [5.199, 0.071, 7.789], [8.218, 5.172, 5.855], [0.951, 0.298, 6.136], [2.693, 2.35, 5.969], [10.4, 7.28, 5.856], [2.547, 5.174, 7.399], [3.906, 0.121, 8.768], [10.127, 8.64, 9.989], [8.208, 7.57, 8.756], [5.4, 6.366, 7.322], [3.919, 6.022, 5.272], [6.625, 0.3, 8.497], [1.715, 1.569, 8.298], [2.483, 1.55, 10.745], [4.995, 1.237, 6.663], [9.597, 8.398, 8.487], [3.162, 4.442, 8.727], [3.12, 7.67, 7.2], [1.366, 6.71, 5.455], [6.709, 5.72, 11.373], [3.44, 8.099, 14.073], [1.885, 9.716, 23.724], [1.886, 6.218, 23.728], [8.582, 2.457, 19.124], [4.057, 4.626, 19.63], [1.884, 2.716, 23.724], [6.889, 9.323, 18.096], [0.692, 4.299, 18.039], [4.248, 0.884, 19.394], [2.922, 6.26, 19.206], [3.079, 2.875, 19.336], [5.419, 6.243, 20.096], [5.687, 0.496, 18.035], [4.29, 4.468, 21.714], [6.998, 5.365, 16.173], [9.54, 4.474, 21.713], [3.036, 7.967, 23.299], [5.465, 9.628, 20.041], [0.231, 9.695, 20.182], [9.544, 7.966, 21.715], [2.978, 9.593, 19.26], [3.033, 0.966, 23.297], [6.811, 0.969, 21.911], [4.398, 7.911, 15.691], [0.45, 9.716, 22.194], [5.701, 6.218, 22.199], [4.145, 7.944, 19.633], [9.578, 8.084, 19.516], [9.537, 0.973, 21.712], [1.565, 4.468, 21.91], [9.577, 9.72, 23.662], [9.575, 2.72, 23.664], [0.068, 6.26, 20.03], [9.578, 6.218, 23.67], [8.542, 10.012, 18.946], [7.709, 4.762, 19.158], [1.82, 9.896, 17.548], [9.718, 4.398, 19.479], [6.815, 4.469, 21.908], [3.256, 3.681, 16.496], [0.324, 2.757, 20.136], [7.593, 7.739, 19.298], [4.287, 0.968, 21.714], [7.138, 6.218, 23.727], [4.328, 9.719, 23.672], [2.659, 8.208, 16.659], [5.316, 4.128, 16.074], [8.282, 0.968, 23.296], [3.149, 0.993, 17.628], [4.328, 6.215, 23.667], [8.287, 7.967, 23.298], [1.57, 7.967, 21.908], [3.033, 4.466, 23.298], [7.134, 2.72, 23.725], [6.818, 7.966, 21.91], [5.697, 2.719, 22.198], [7.136, 9.716, 23.725], [9.828, 0.97, 19.578], [0.582, 1.016, 17.977], [5.698, 9.717, 22.199], [5.335, 2.18, 14.934], [9.332, 6.336, 17.776], [0.448, 2.718, 22.195], [1.219, 1.859, 13.332], [8.285, 4.468, 23.298], [1.562, 0.967, 21.907], [1.888, 2.679, 17.652], [0.45, 6.219, 22.198], [5.539, 2.68, 19.995], [6.808, 6.249, 18.115], [4.292, 7.973, 21.717], [4.324, 2.717, 23.666], [4.279, 5.81, 15.386], [5.188, 7.832, 17.924], [2.239, 4.635, 14.761], [0.991, 8.199, 12.205], [0.808, 6.304, 15.361], [9.487, 8.774, 15.021], [7.31, 7.897, 16.701], [6.915, 3.072, 18.82], [1.196, 6.454, 17.674], [6.027, 1.074, 16.301], [6.496, 2.748, 17.084], [0.977, 2.674, 15.692], [0.565, 0.111, 11.763], [6.196, 4.28, 11.925], [1.362, 8.364, 14.327], [5.205, 9.843, 15.47], [8.834, 6.718, 15.745], [5.298, 0.442, 13.559], [0.409, 8.47, 17.983], [8.912, 0.939, 12.193]]}, "structure_after_r2SCAN": {"cell_angstrom": [10.5, 10.5, 29.0], "elements": "O Si O Si O O O Si Si Si Si O O O O O O O Si O O O O O O O O Si Si O O O Si Si Si Si O O O O O Si O Si Si O O Si O O O Si Si Si O O Si O O O O O O O O O O Si Si O O Si O O O O Hf O Hf O Hf O O O O O O O Hf O O O O Hf O Hf Hf Hf Hf Hf O O O O O O O O Hf Hf O O O O O O O O Hf Hf O O Hf O Hf O O Hf O Hf O Hf O O Hf O Hf O Hf Hf O Hf O O O O Eu O O O O Ga Eu Ga O O O O Eu O Eu Eu O Eu", "tags": "11100011011101111000110011011101001011001111000111100000000100000100000112211211111112122112122122112222121111211122211212222222211211212212112211111111111111111111", "positions_angstrom": [[8.702, 3.442, 11.549], [2.079, 0.92, 12.11], [6.864, 1.669, 12.28], [8.991, 2.382, 6.375], [5.299, 9.043, 7.275], [9.316, 6.219, 5.289], [7.978, 10.198, 13.616], [1.084, 1.387, 14.785], [4.609, 7.704, 7.857], [2.02, 4.961, 11.382], [7.014, 2.969, 11.38], [1.883, 9.679, 9.732], [9.418, 9.768, 7.637], [1.857, 10.531, 15.272], [7.047, 5.539, 9.806], [2.786, 6.429, 11.171], [4.333, 5.238, 9.524], [3.86, 3.095, 8.163], [1.38, 1.75, 6.734], [6.755, 5.609, 5.282], [2.827, 4.244, 12.543], [4.479, 7.793, 9.469], [10.026, 8.776, 5.288], [5.055, 3.831, 6.023], [6.698, 2.641, 9.841], [8.679, 0.948, 10.047], [8.08, 2.36, 7.729], [4.246, 6.552, 10.48], [9.423, 4.948, 11.343], [8.266, 5.945, 12.047], [10.437, 7.407, 7.487], [9.982, 1.03, 14.557], [5.292, 5.45, 5.955], [2.692, 6.386, 6.306], [2.517, 0.63, 9.346], [8.342, 5.941, 8.915], [5.48, 6.669, 11.563], [9.588, 5.382, 9.788], [0.071, 2.704, 6.648], [8.96, 0.892, 5.671], [2.007, 4.278, 9.881], [0.874, 9.138, 10.886], [0.425, 5.033, 11.927], [8.979, 10.197, 14.916], [9.948, 10.167, 6.139], [8.339, 5.241, 7.474], [8.464, 3.611, 5.456], [7.584, 1.504, 9.022], [5.812, 4.876, 17.801], [8.152, 0.167, 16.237], [3.189, -0.009, 12.778], [4.161, 2.634, 6.641], [5.199, 0.071, 7.789], [8.218, 5.172, 5.855], [0.951, 0.298, 6.136], [2.693, 2.35, 5.969], [10.4, 7.28, 5.856], [2.547, 5.174, 7.399], [3.906, 0.121, 8.768], [10.136, 8.603, 9.994], [8.208, 7.57, 8.756], [5.4, 6.366, 7.322], [3.919, 6.022, 5.272], [6.625, 0.3, 8.497], [1.715, 1.569, 8.298], [2.618, 1.528, 10.71], [4.995, 1.237, 6.663], [9.597, 8.398, 8.487], [3.162, 4.442, 8.727], [3.12, 7.67, 7.2], [1.366, 6.71, 5.455], [6.746, 5.692, 11.388], [4.514, 8.55, 13.883], [2.441, 9.772, 23.447], [2.442, 6.274, 23.452], [9.078, 2.51, 19.034], [4.62, 4.67, 19.38], [2.439, 2.772, 23.448], [7.306, 9.436, 17.873], [1.043, 4.374, 17.766], [4.742, 0.968, 19.209], [3.465, 6.304, 18.991], [3.603, 2.921, 19.238], [5.955, 6.291, 19.856], [6.278, 0.757, 17.99], [4.846, 4.524, 21.438], [7.42, 5.456, 15.878], [10.096, 4.53, 21.437], [3.592, 8.023, 23.023], [5.994, 9.656, 19.785], [0.735, 9.744, 19.929], [10.099, 8.022, 21.438], [3.526, 9.647, 19.028], [3.588, 1.023, 23.02], [7.367, 1.025, 21.635], [5.189, 7.947, 15.621], [1.006, 9.772, 21.918], [6.257, 6.274, 21.922], [4.628, 7.975, 19.426], [10.067, 8.147, 19.202], [10.092, 1.029, 21.435], [2.121, 4.524, 21.633], [10.132, 9.776, 23.386], [10.13, 2.777, 23.388], [0.539, 6.307, 19.727], [10.134, 6.274, 23.394], [9.054, 10.042, 18.662], [8.308, 4.844, 18.806], [2.396, 9.952, 17.312], [10.224, 4.401, 19.289], [7.371, 4.526, 21.632], [3.676, 3.907, 16.584], [0.922, 2.771, 19.815], [8.065, 7.843, 18.974], [4.842, 1.024, 21.438], [7.693, 6.274, 23.451], [4.883, 9.775, 23.396], [3.293, 8.316, 16.337], [5.741, 4.224, 15.897], [8.838, 1.025, 23.02], [3.637, 1.11, 17.468], [4.883, 6.272, 23.391], [8.842, 8.023, 23.022], [2.126, 8.024, 21.632], [3.588, 4.522, 23.022], [7.69, 2.776, 23.449], [7.373, 8.023, 21.634], [6.253, 2.775, 21.922], [7.692, 9.773, 23.448], [10.313, 0.967, 19.322], [1.091, 1.021, 17.76], [6.254, 9.773, 21.923], [5.553, 2.267, 14.888], [9.729, 6.678, 17.428], [1.003, 2.774, 21.919], [1.443, 1.888, 13.236], [8.84, 4.525, 23.021], [2.117, 1.023, 21.631], [2.314, 2.745, 17.656], [1.005, 6.275, 21.922], [6.069, 2.834, 19.763], [7.361, 6.332, 17.813], [4.848, 8.03, 21.441], [4.88, 2.774, 23.39], [4.731, 5.918, 15.163], [5.663, 7.868, 17.742], [2.631, 4.606, 14.668], [1.221, 8.236, 12.128], [1.364, 6.38, 15.099], [9.947, 8.909, 14.927], [7.508, 7.998, 16.281], [7.448, 3.141, 18.558], [1.738, 6.506, 17.406], [6.476, 1.235, 16.183], [7.114, 2.903, 16.781], [1.499, 2.695, 15.618], [0.64, 0.123, 11.674], [6.237, 4.256, 11.959], [2.222, 8.518, 14.07], [5.686, 10.017, 15.645], [9.291, 6.842, 15.347], [5.391, 0.246, 13.58], [1.029, 8.546, 17.786], [9.073, 1.035, 12.177]]}, "run_times": ["melt and quench of 2 cells with the learned potential PET-MAD, 64 runs (164 atoms): 2,820 to 4,438 s each on 4 vCPUs (AMD EPYC, Intel Xeon).", "r²SCAN relaxation in VASP, 128 runs (164 atoms): 998 to 4,667 s each on 16 vCPUs (AMD EPYC, Intel Xeon).", "HSE06 single point in VASP, 4 runs (164 atoms): 1,735 to 1,908 s each on 16 vCPUs (AMD EPYC, Intel Xeon)."]}